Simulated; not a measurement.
{"series": "Knocking O off bare anatase TiO₂(101), from atom 138", "what_changes": "the kick's angle from the normal, at one azimuth", "about": "These values are gathered from the members' own records, and the series may have further members that aren't given here. A pair of members is compared in the methods that have both. The methods disagree on it if two put it in opposite orders, each by more than any stated margin, and it's otherwise too close to tell if one is within that margin. Signs are counted likewise. A percentage is null where the mean size is within the margin. Agreement between methods doesn't show that they're right.", "quantities": [{"quantity": "the least kick that takes it off, in eV", "methods_and_checks": ["Molecular dynamics in r²SCAN in VASP, on few k-points, with each threshold found to within 3%. Where surfaces are compared, each has one site, chosen for its few bonds to the host, and beside a foreign atom if any is. It needn't be the easiest site. A group's atoms all get the same velocity, and the threshold for a recoil of just one of them could be quite different. A sample was searched again in other functionals. Three thresholds in r²SCAN were checked against electron-beam damage. A threshold's largest part is the energy to free an atom, which was checked by 24 elements' cohesive energies, without zero-point or spin–orbit terms. In r²SCAN those are a mean of 0.36 eV (6%) off, and the differences between elements 0.51 eV (25%), of which 94% have the right sign. The three thresholds meet the marks that were set beforehand, and those differences miss theirs, of 20%. Neither check has a surface of this sort, so it's unchecked."], "members": [{"member": "0°", "r²SCAN": 9.69}, {"member": "25°", "r²SCAN": 9.28}, {"member": "50°", "note": "The search was stopped unfinished, for want of computing time. A kick of 14.67 eV took the O off, as O. The threshold may be much lower. Its own record lists doubts."}]}, {"quantity": "the frozen removal energy, in eV", "methods_and_checks": ["In VASP, on few k-points. The energy to take the kicked atoms far away with every atom frozen, theirs and the slab's, as single points on the r²SCAN structure. The slab and the free atoms are each neutral, and each the lowest that a few starting spins led to. The other methods start from r²SCAN's electronic states, and only rVV10 has long-range dispersion. Nothing relaxes, so it's more than a desorption energy. It can't be measured."], "members": [{"member": "0°", "r²SCAN": 8.51, "r²SCAN+rVV10": 8.6, "PBEsol": 8.99, "RPBE": 8.06, "HSE06": 8.02}, {"member": "25°", "r²SCAN": 8.51, "r²SCAN+rVV10": 8.6, "PBEsol": 8.99, "RPBE": 8.06, "HSE06": 8.02}, {"member": "50°", "note": "Its own record lists doubts.", "r²SCAN": 8.51, "r²SCAN+rVV10": 8.6, "PBEsol": 8.99, "RPBE": 8.06, "HSE06": 8.02}], "agreement": {"margin": 0.1, "all methods": {"on_each_member's_sign": {"agree": 3, "disagree": 0}, "on_each_pair's_order": {"agree": 0, "disagree": 0, "too_close_to_tell": 3}}, "r²SCAN+rVV10 against r²SCAN": {"on_each_member's_sign": {"agree": 3, "disagree": 0}, "on_each_pair's_order": {"agree": 0, "disagree": 0, "too_close_to_tell": 3}, "mean_difference": 0.09, "mean_absolute_difference_as_percent_of_the_mean_size": 1.1, "mean_absolute_difference_in_changes_between_members_as_percent_of_their_mean_size": null}, "PBEsol against r²SCAN": {"on_each_member's_sign": {"agree": 3, "disagree": 0}, "on_each_pair's_order": {"agree": 0, "disagree": 0, "too_close_to_tell": 3}, "mean_difference": 0.48, "mean_absolute_difference_as_percent_of_the_mean_size": 5.6, "mean_absolute_difference_in_changes_between_members_as_percent_of_their_mean_size": null}, "RPBE against r²SCAN": {"on_each_member's_sign": {"agree": 3, "disagree": 0}, "on_each_pair's_order": {"agree": 0, "disagree": 0, "too_close_to_tell": 3}, "mean_difference": -0.45, "mean_absolute_difference_as_percent_of_the_mean_size": 5.3, "mean_absolute_difference_in_changes_between_members_as_percent_of_their_mean_size": null}, "HSE06 against r²SCAN": {"on_each_member's_sign": {"agree": 3, "disagree": 0}, "on_each_pair's_order": {"agree": 0, "disagree": 0, "too_close_to_tell": 3}, "mean_difference": -0.49, "mean_absolute_difference_as_percent_of_the_mean_size": 5.8, "mean_absolute_difference_in_changes_between_members_as_percent_of_their_mean_size": null}}}]}